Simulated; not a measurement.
{"formula": "Ba2PdPt3", "space_group": "R-3m", "property": "electric field gradients and quadrupole couplings", "method": {"name": "r²SCAN", "program": "our DFT code", "known_error": "These runs use's own PAW data, which differ from the ground state's."}, "notes": ["The gradients are for atoms at rest. Vzz is the tensor's principal value of largest size. A coupling is the size of eQVzz/h, for the isotope's tabulated quadrupole moment Q (Stone, IAEA, INDC(NDS)-0833, 2021).", "Spin–orbit coupling is left out, which can move the gradients at and beside Pt. In our tests it moved some heavy elements' by next to nothing, and Bi's in Bi₂Se₃ by over half.", "We haven't compared a gradient at Pt with measurement, so the known error doesn't cover it."], "caution": "Some of these results are doubtful; see the notes after them.", "values": {"sites": {"Ba": {"Vzz_1e21_V_per_m2": -1.62, "asymmetry": 0.0, "isotope": "137Ba", "quadrupole_coupling_size_MHz": 9.27, "highest_NQR_line_MHz": 4.64}, "Pd": {"Vzz_1e21_V_per_m2": -13.3, "asymmetry": 0.0, "isotope": "105Pd", "quadrupole_coupling_size_MHz": 213, "highest_NQR_line_MHz": 63.9}, "Pt": {"Vzz_1e21_V_per_m2": -30.5, "asymmetry": 0.02, "Vzz_axis": "at 34° to its shortest bond (to Pt)"}}}, "structure": {"cell": {"a": 5.615, "c": 14.047}, "sites": [["Ba", "6c", 0, 0, 0.376], ["Pd", "3a", 0, 0, 0], ["Pt", "9d", 0.5, 0, 0.5]], "relaxed_in": "r²SCAN", "starting_structure": "a calculated one from the Alexandria database"}, "ground_state": {"method": "r²SCAN", "program": "our DFT code", "energy_above_hull_meV_per_atom": 0, "magnetic_order": "none"}, "notes_on_the_results": {"notes": ["Among the atoms of Pt, Vzz lies along 3 different directions.", "By Löwdin's projections in our DFT code, Pt's d orbitals hold 9.08 electrons, and dxy + dx²−y² − (dxz + dyz)/2 − dz² is +0.15, with z along the axis of Vzz. These counts move charge from anions to cations, so they compare only between sites with like neighbours, and to about 0.03 electron. A positive imbalance makes Vzz more positive, but uneven p orbitals, which aren't counted, often outweigh it.", "The gradient at Pd and Pt is what is left of large parts that cancel. In our repeats of gradients over 0.3 × 10²¹ V/m² that passed our other checks, our DFT code's and VASP's sizes differed by over a quarter at 3 of 36 sites of Pd.", "At Ba and Pd, a coarser mesh of k-points may change the gradient by up to a quarter, or by 0.04 × 10²¹ V/m² where it is small."]}, "run_times": {"this_property": ["Our DFT code, r²SCAN single point with electric field gradients (6 atoms, 15×15×15 k-mesh): 1.7 min on 4 vCPUs (Intel Xeon).", "Our DFT code, r²SCAN single point with electric field gradients on a coarser k-mesh as a check (6 atoms, 12×12×12 k-mesh): 23 s on 4 vCPUs (Intel Xeon).", "Our DFT code, r²SCAN single point (6 atoms, 9×9×9 k-mesh): 17 s on 4 vCPUs (AMD EPYC).", "Together these used 9.4 vCPU-minutes."]}}